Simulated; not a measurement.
{"formula": "La2Co3", "space_group": "Cmce", "property": "a calculation that gave no result", "of": {"calculation": "a slab", "settings": {"faces": 3, "most_electrons": 2100, "hybrid_electrons": 1200, "states": true, "thickness": 12, "hybrid": false}, "face": "(0 2 1)", "cut": "2 of 2"}, "method": {"name": "a slab, for the crystal as relaxed in r²SCAN", "program": "dft"}, "notes": ["Those differ slightly, which adds to the error of any difference between the runs, and can by itself fail a check.", "The remaining notes are on the crystal's structure and ground state.", "r²SCAN puts the magnetic metals Cr, Fe and Co too low in energy beside many of their compounds, so one that has been made can seem unstable, most of all where that element is among its competing phases.", "r²SCAN can give a metal moments that are too large, or that the real one lacks, and can choose the wrong order."], "structure": {"cell": {"a": 4.804, "b": 10.465, "c": 7.947}, "sites": [["La", "8f", 0, 0.1569, 0.4118], ["Co", "4a", 0, 0, 0], ["Co", "8e", 0.25, 0.4317, 0.25]], "relaxed_in": "r²SCAN", "starting_structure": "a measured one from the Crystallography Open Database"}, "ground_state": {"method": "r²SCAN", "program": "dft", "energy_above_hull_meV_per_atom": 37, "magnetic_order": "antiferromagnetic"}, "notes_on_the_results": {"notes": ["The slab of (0 2 1) gave no values. A run needed more time or memory than it was given."]}, "run_times": {"this_calculation": ["The learned potential PET-OMat, first guess at the structure, which DFT may not use (20 atoms): 9 s on 4 vCPUs (Intel Xeon).", "The learned potential PET-OMat, screening and relaxations of candidate slabs, 3 runs (at most 96 atoms): from 68 s (1 face) to 4.2 min (11 faces) on 16 vCPUs (AMD EPYC), summing to 9.2 min.", "r²SCAN relaxation in a fixed cell, 2 runs (spin-polarised, cell with vacuum): 94 s (20 atoms, 40 k-points, 5 steps) and 10 min (40 atoms, 32 k-points, 8 steps) on 16 vCPUs (AMD EPYC).", "r²SCAN single point, 3 runs (20 atoms, spin-polarised): from 72 s (84 k-points, cell with vacuum) to 1.8 min (588 k-points) on 16 vCPUs (AMD EPYC), summing to 4.6 min.", "r²SCAN single point (40 atoms, 72 k-points, spin-polarised, cell with vacuum): 74 min on 16 vCPUs (AMD EPYC).", "r²SCAN relaxation in a fixed cell, unfinished, 2 runs (60 atoms, 16 k-points, spin-polarised, cell with vacuum): 5.0 h each on 16 vCPUs (AMD EPYC).", "Together these used 186 vCPU-hours."]}}